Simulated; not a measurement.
{"formula": "Nd3FeO6", "space_group": "Cmc2_1", "property": "lattice thermal conductivity", "of": {"temperature_K": 600}, "method": {"name": "the phonons' Boltzmann equation with three-phonon, four-phonon and isotope scattering but none by spins, and wave-like tunnelling between branches, on forces from r²SCAN+U", "program": "Our DFT code, phono3py 4.13 and FourPhonon 1.3, with our own scripts for the force constants", "known_error": "In our test of r²SCAN near 300 K on 7 crystals with such strongly damped phonons, it was typically a factor of 1.4 from the measured value, and mostly too low. None of those was a metal or a magnet, or held hydrogen."}, "notes": ["The crystal is taken as perfectly ordered, and any mixing of its elements on one kind of site, as in a solid solution, would usually lower the conductivity, and greatly if their masses differ widely.", "The conductivity is a mean over directions, for the perfect lattice as it is at 0 K, whether or not that survives to this temperature.", "The force constants were fitted to the forces in 70 randomly displaced supercells, with Born charges found by perturbation theory in our DFT code with PBEsol+U, on the crystal as relaxed in that, with a U of 3.5 eV on Fe.", "The forces are those of the ferromagnetic state that was calculated, at 0 K. Heat that the spins carry is left out, and so is their scattering of phonons. That scattering would lower the lattice's part, above all where the spins are disordered. In our test at 300 K, MnF₂, MnO and MnTe, and NiO and Fe₂O₃ with a U, came out at 0.7 to 1.4 times their measured conductivities, but Cr₂O₃ at 3.4 times.", "The strongest bonds set the cubic forces' share, which says little of a loosely held atom.", "The carriers' medians are weighted by the heat that each mode carries, and that of the free path needn't be the product of the other two. These medians follow whichever modes still carry the heat, so more scattering can raise them.", "Branches are counted from the lowest at each wavevector.", "The phonons' mesh has 270 wavevectors, and a listed mode's share of the heat is that of all its equivalent wavevectors together. The modes nearest Γ also stand for the longer waves that the mesh misses, so their shares, and those of the lowest frequencies, depend on the mesh.", "Tunnelling between branches is in the conductivity, and is left out of the shares of the heat and of the medians.", "The 4f levels of Nd, which scatter phonons and hold heat in a real crystal, are left out.", "An element's sites are numbered in the order in which the structure lists them.", "The heat capacity and the diffusivity too are the vibrations' alone.", "Wavevectors q are in the reciprocal axes of the conventional cell.", "Our tests of these vibrations against measurement had no crystal with a partly filled 4f shell in the core.", "The remaining notes are on the crystal's structure and ground state.", "Nd is calculated as trivalent, with its 4f electrons held in the core, so their moment and levels are left out. Its PAW file is pslibrary's, regenerated with an added f projector that was set by agreement with VASP.", "In our tests on oxides, the gap in r²SCAN with a U missed measured ones by 0.5 eV on average, and was about as often too wide as too narrow.", "r²SCAN+U can choose the wrong magnetic order, or give one to a crystal that really has none."], "caution": "Some of these results are doubtful; see the notes after them.", "structure": {"cell": {"a": 9.221, "b": 11.562, "c": 5.634}, "sites": [["Nd", "4a", 0, 0.104, 0], ["Nd", "8b", 0.1926, 0.394, 0.0438], ["Fe", "4a", 0, 0.3082, 0.5759], ["O", "4a", 0, 0.2842, 0.2442], ["O", "4a", 0, 0.4586, 0.7152], ["O", "8b", 0.1544, 0.2393, 0.7469], ["O", "8b", 0.1598, 0.0132, 0.2731]], "relaxed_in": "r²SCAN+U (U = 2.5 eV on Fe)", "starting_structure": "a calculated one from the Materials Project"}, "values": {"conductivity_W_per_m_K": 2.4, "conductivity_by_axis_W_per_m_K": {"a": 2.2, "b": 2.0, "c": 2.9}, "isotopically_pure_conductivity_W_per_m_K": 2.4, "conductivity_in_100_nm_grains_W_per_m_K": 1.9, "conductivity_by_axis_within_one_100_nm_grain_W_per_m_K": {"a": 1.8, "b": 1.6, "c": 2.2}, "frequency_below_which_heat_is_carried_in_100_nm_grains_cm-1": {"50%": 55, "90%": 185}, "percent_of_heat_by_the_lowest_three_branches_in_100_nm_grains": 69, "lattice_thermal_diffusivity_mm2_per_s": 0.91, "isochoric_heat_capacity_MJ_per_m3_K": 2.61, "heat_carriers": {"median_free_path_nm": 27, "median_speed_km_per_s": 2.7, "median_lifetime_ps": 7.5, "percent_of_heat_capacity_that_carries_half_the_heat": 0.42}, "frequency_below_which_heat_is_carried_cm-1": {"50%": 50, "90%": 148}, "percent_of_heat_by_frequency_cm-1": {"0 to 50": 49, "50 to 100": 34, "100 to 150": 7, "150 to 200": 3, "200 to 250": 1, "250 to 300": 1, "over 300": 5}, "percent_of_heat_by_branch": {"1": 20, "2": 32, "3": 25, "4": 5, "5": 1, "6": 1, "7 to 60": 17}, "modes_that_carry_the_most_heat": [{"branch": 3, "at": "q = (0, 0, 1/9)", "equivalent_wavevectors": 2, "frequency_cm-1": 42, "speed_km_per_s": 6.2, "lifetime_ps": 20, "percent_of_heat": 6.3}, {"branch": 2, "at": "q = (1/5, 0, 1/9)", "equivalent_wavevectors": 4, "frequency_cm-1": 32, "speed_km_per_s": 3.2, "lifetime_ps": 27, "percent_of_heat": 4.5}, {"branch": 3, "at": "q = (1/5, 0, 0)", "equivalent_wavevectors": 2, "frequency_cm-1": 42, "speed_km_per_s": 5.6, "lifetime_ps": 14, "percent_of_heat": 4.2}, {"branch": 2, "at": "q = (1/5, 1/3, 0)", "equivalent_wavevectors": 4, "frequency_cm-1": 37, "speed_km_per_s": 3.0, "lifetime_ps": 21, "percent_of_heat": 3.7}, {"branch": 3, "at": "q = (0, 1/3, 0)", "equivalent_wavevectors": 2, "frequency_cm-1": 54, "speed_km_per_s": 5.4, "lifetime_ps": 8.0, "percent_of_heat": 3.1}, {"branch": 3, "at": "q = (1/5, 0, 1/9)", "equivalent_wavevectors": 4, "frequency_cm-1": 54, "speed_km_per_s": 5.2, "lifetime_ps": 6.8, "percent_of_heat": 3.0}, {"branch": 2, "at": "q = (0, 1/3, 1/9)", "equivalent_wavevectors": 4, "frequency_cm-1": 37, "speed_km_per_s": 3.1, "lifetime_ps": 15, "percent_of_heat": 2.9}, {"branch": 1, "at": "q = (1/5, 1/3, 1/9)", "equivalent_wavevectors": 8, "frequency_cm-1": 40, "speed_km_per_s": 2.8, "lifetime_ps": 11, "percent_of_heat": 2.9}], "heat_capacity_weighted_anharmonic_linewidth_percent_of_frequency": 4.8, "cubic_forces_at_classical_thermal_displacements_percent_of_harmonic": 24, "four_phonon_percent_of_heat_carrying_phonons_scattering": 10, "tunnelling_percent_of_conductivity": 22}, "ground_state": {"method": "r²SCAN+U", "program": "our DFT code", "energy_above_hull_meV_per_atom": 9, "magnetic_order_without_4f_moments": "ferromagnetic"}, "notes_on_the_results": {"notes": ["The conductivity would be 9% higher without four-phonon scattering, and unchanged in the relaxation-time approximation.", "Our own correction for the longest sound waves, which phono3py's mesh samples poorly, gives 15% of the conductivity.", "The grains' walls are taken to scatter every phonon. The conductivity in grains includes 0.53 W/(m K) of tunnelling, which was calculated again with the walls' scattering added to the modes' widths. The values by axis within one grain include tunnelling.", "Tunnelling isn't calculated again for the mean values without four-phonon scattering and with one isotope of each element, but is held at 0.53 W/(m K).", "By the fitted force constants, the lowest optical mode at Γ is 73 cm⁻¹, with 84% of its kinetic energy on Nd (64% on Nd2 and 19% on Nd1); and the lowest mode of the waves that double the cell, at q = (1/2, 1/2, 0), is 58 cm⁻¹, with 82% of its kinetic energy on Nd (47% on Nd2 and 35% on Nd1) and 11% on O. A mode can be low because its atoms are heavy, so these shares needn't show which atom is held most loosely.", "At 600 K its phonons are strongly damped. Heat then also shifts their frequencies, which is left out, and can change the value by a third or more.", "A separate calculation of its harmonic spectrum, by frozen waves, found no imaginary mode at its own wavevectors."]}, "run_times": {"this_property": ["Drawing of randomly displaced supercells: 3 s on 4 vCPUs (Intel Xeon).", "Our DFT code, r²SCAN+U single point, 41 runs (spin-polarised): from 30 s (60 atoms, 4 k-points) to 6.3 min (100 atoms, 6 k-points) on 4 vCPUs, summing to 81 min.", "Our DFT code, r²SCAN+U single point, 29 runs (spin-polarised): from 12 s (60 atoms, 4 k-points) to 68 s (100 atoms, 6 k-points) on 16 vCPUs, summing to 15 min.", "Our DFT code, r²SCAN+U single point, 4 runs (100 atoms, spin-polarised): from 4 s (4 k-points) to 4 s (6 k-points) on one H100 GPU, summing to 16 s.", "Our DFT code, PBEsol+U single point, 2 runs (20 atoms, spin-polarised): 29 s (36 k-points) and 56 s (128 k-points) on 4 vCPUs (Intel Xeon 6975P-C).", "Our DFT code, PBEsol+U relaxation (20 atoms, 36 k-points, spin-polarised, 7 steps): 5.0 min on 4 vCPUs (Intel Xeon Platinum 8375C).", "Our DFT code, PBEsol+U single point with band energies, 2 runs (20 atoms, 128 k-points, spin-polarised): 53 s (bands at 21 k-points) and 1.9 min (bands at 56 k-points) on 4 vCPUs.", "Our DFT code, PBEsol+U DFPT permittivity and Born charges with their ground state (20 atoms, 54 k-points, spin-polarised): 3.3 min on 16 vCPUs (AMD EPYC).", "phono3py and FourPhonon, phonon Boltzmann transport with three-phonon scattering and randomly sampled four-phonon processes, after a fit of force constants to given forces (20 atoms, 270 three-phonon q-points): 5.2 min on 16 vCPUs (Intel Xeon).", "Together these used 12 vCPU-hours and 16 s of an H100."]}}